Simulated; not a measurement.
{"material": "amorphous Si₀.₆Zn₀.₄O₁.₆ on 4H-SiC", "family": "amorphous insulators on GaN and silicon carbide", "design": {"channel": "4H-SiC", "host": "Si", "guest": "Zn", "share": 0.4, "nitrogen": 0}, "what": "one periodic stack of amorphous Si₀.₆Zn₀.₄O₁.₆ and 4H-SiC(0001), with two interfaces", "formula": "Zn18C120H24O84Si147", "method": "Quenched from the melt with the learned potential PET-MAD, and partly relaxed in r²SCAN with the channel's inner planes held. The barriers use this stack's line-up, HSE06 edges for the channel, and dielectric-dependent PBE0 edges for the vibrating glass. The channel is two mirrored halves, whose backs are capped with hydrogen and face each other across a gap.", "check_against_measurements": {"summary": "Barriers for holes were compared with 18 photoemission values from three groups, mostly of simple oxides on GaN. A change of insulator within one group's values was 0.63 eV off, against 1.03 eV for predicting no change, but among the metal oxides alone it was hardly better than predicting no change. Barriers for electrons failed the same check (1.6 eV off, no better than no change), and oxynitrides, the interface's own dipole and the other properties are unchecked.", "properties": {"barrier for holes": {"bar": "missed, with an error in a change of 0.63 eV, where 0.5 was allowed and predicting no change gives 1.03", "least_change_taken_as_resolved": "0.65 eV"}}, "failed": {"barrier for electrons": "an error in a change of 1.63 eV, against a bar of 0.50 and 1.60 for predicting no change"}}, "known_limit": "Against 12 measured cases on GaN and SiC, ten of this method's conduction edges were within about 0.8 eV, as often high as low. MgO's was about 3 eV too low, and that of an oxide of Al and Ti 1.5 eV too high. So a change in the barrier for electrons between insulators was no better than predicting none.", "caveats": ["By our own rule, a cell is partly crystallised if its cations' strongest Bragg peak is over half a perfect crystal's. Glassy ones have 0.15 to 0.4 of it, and some lie between.", "The hybrid's gaps of these glasses can miss those of real films by about 2 eV either way. Silica's is 9.9 eV against a measured 8.9 (Afanas'ev and Stesmans, 2000), and MgO's barriers on GaN are 2.3 eV for holes and 0.1 for electrons, against a measured 1.2 and 2.8 (Supardan and colleagues, 2019)."], "against_photoemission": "This very pair wasn't compared. In the check's SiO₂ on 4H-SiC, the insulator's conduction edge over the channel's valence edge is 0.13 eV above one group's measured value, and the barrier for holes is 0.88 eV above one group's measured value. This design may miss by another amount.", "quench_ps": 13.8, "partly_crystallised": false, "strongest_bragg_peak_of_the_cations": 0.241, "barriers_ev": {"electrons": 1.101, "holes": 2.78}, "r2scan_gap_at_one_k_point_ev": 2.375, "largest_force_left_ev_angstrom": 0.059, "structure_from_learned_potential": {"lattice_angstrom": [[9.228, 5.328, 0.0], [-9.228, 5.328, 0.0], [0.0, 0.0, 47.531]], "sites_fractional": [["Si", 0.9956, 0.5015, 0.5781], ["Si", 0.1661, 0.8383, 0.5752], ["Si", 0.0025, 0.0031, 0.5747], ["Si", 0.1675, 0.3366, 0.5754], ["Si", 0.333, 0.6639, 0.5767], ["Si", 0.334, 0.1695, 0.5755], ["Si", 0.495, 0.5024, 0.576], ["Si", 0.6634, 0.8326, 0.5782], ["Si", 0.5011, 0.0065, 0.5777], ["Si", 0.666, 0.3341, 0.5767], ["Si", 0.8317, 0.6703, 0.5768], ["Si", 0.8339, 0.169, 0.5785], ["C", 0.1665, 0.6688, 0.5648], ["C", 0.3346, 0.0035, 0.5628], ["C", 0.1681, 0.17, 0.5624], ["C", 0.331, 0.5015, 0.5615], ["C", 0.4986, 0.8356, 0.5648], ["C", 0.499, 0.3354, 0.5637], ["C", 0.664, 0.6685, 0.5637], ["C", 0.832, 0.9996, 0.5646], ["C", 0.6677, 0.1683, 0.5637], ["C", 0.8312, 0.5022, 0.5635], ["C", 0.9987, 0.8349, 0.5624], ["C", 0.9992, 0.3357, 0.564], ["Si", 0.1665, 0.6666, 0.5241], ["Si", 0.3339, 0.0007, 0.5233], ["Si", 0.1671, 0.1674, 0.523], ["Si", 0.3328, 0.5004, 0.5229], ["Si", 0.4998, 0.8338, 0.5242], ["Si", 0.4998, 0.3336, 0.5237], ["Si", 0.6662, 0.6672, 0.5239], ["Si", 0.8325, 0.9995, 0.5241], ["Si", 0.6671, 0.1669, 0.524], ["Si", 0.8329, 0.5001, 0.5239], ["Si", 0.9994, 0.8332, 0.5231], ["Si", 0.9994, 0.3339, 0.5241], ["C", 0.1667, 0.5, 0.5104], ["C", 0.3333, 0.8333, 0.5104], ["C", 0.1667, 1.0, 0.5104], ["C", 0.3333, 0.3333, 0.5104], ["C", 0.5, 0.6667, 0.5104], ["C", 0.5, 0.1667, 0.5104], ["C", 0.6667, 0.5, 0.5104], ["C", 0.8333, 0.8333, 0.5104], ["C", 0.6667, 1.0, 0.5104], ["C", 0.8333, 0.3333, 0.5104], ["C", 0.0, 0.6667, 0.5104], ["C", 0.0, 0.1667, 0.5104], ["Si", 0.1667, 0.5, 0.4706], ["Si", 0.3333, 0.8333, 0.4706], ["Si", 0.1667, 1.0, 0.4706], ["Si", 0.3333, 0.3333, 0.4706], ["Si", 0.5, 0.6667, 0.4706], ["Si", 0.5, 0.1667, 0.4706], ["Si", 0.6667, 0.5, 0.4706], ["Si", 0.8333, 0.8333, 0.4706], ["Si", 0.6667, 1.0, 0.4706], ["Si", 0.8333, 0.3333, 0.4706], ["Si", 0.0, 0.6667, 0.4706], ["Si", 0.0, 0.1667, 0.4706], ["C", 0.1667, 0.6667, 0.4573], ["C", 0.3333, 0.0, 0.4573], ["C", 0.1667, 0.1667, 0.4573], ["C", 0.3333, 0.5, 0.4573], ["C", 0.5, 0.8333, 0.4573], ["C", 0.5, 0.3333, 0.4573], ["C", 0.6667, 0.6667, 0.4573], ["C", 0.8333, 0.0, 0.4573], ["C", 0.6667, 0.1667, 0.4573], ["C", 0.8333, 0.5, 0.4573], ["C", 0.0, 0.8333, 0.4573], ["C", 0.0, 0.3333, 0.4573], ["Si", 0.1667, 0.6667, 0.4176], ["Si", 0.3333, 0.0, 0.4176], ["Si", 0.1667, 0.1667, 0.4176], ["Si", 0.3333, 0.5, 0.4176], ["Si", 0.5, 0.8333, 0.4176], ["Si", 0.5, 0.3333, 0.4176], ["Si", 0.6667, 0.6667, 0.4176], ["Si", 0.8333, 0.0, 0.4176], ["Si", 0.6667, 0.1667, 0.4176], ["Si", 0.8333, 0.5, 0.4176], ["Si", 0.0, 0.8333, 0.4176], ["Si", 0.0, 0.3333, 0.4176], ["C", 1.0, 0.5, 0.4045], ["C", 0.1667, 0.8333, 0.4045], ["C", 0.0, 0.0, 0.4045], ["C", 0.1667, 0.3333, 0.4045], ["C", 0.3333, 0.6667, 0.4045], ["C", 0.3333, 0.1667, 0.4045], ["C", 0.5, 0.5, 0.4045], ["C", 0.6667, 0.8333, 0.4045], ["C", 0.5, 1.0, 0.4045], ["C", 0.6667, 0.3333, 0.4045], ["C", 0.8333, 0.6667, 0.4045], ["C", 0.8333, 0.1667, 0.4045], ["Si", 1.0, 0.5, 0.3647], ["Si", 0.1667, 0.8333, 0.3647], ["Si", 0.0, 0.0, 0.3647], ["Si", 0.1667, 0.3333, 0.3647], ["Si", 0.3333, 0.6667, 0.3647], ["Si", 0.3333, 0.1667, 0.3647], ["Si", 0.5, 0.5, 0.3647], ["Si", 0.6667, 0.8333, 0.3647], ["Si", 0.5, 1.0, 0.3647], ["Si", 0.6667, 0.3333, 0.3647], ["Si", 0.8333, 0.6667, 0.3647], ["Si", 0.8333, 0.1667, 0.3647], ["C", 0.1667, 0.6667, 0.3514], ["C", 0.3333, 0.0, 0.3514], ["C", 0.1667, 0.1667, 0.3514], ["C", 0.3333, 0.5, 0.3514], ["C", 0.5, 0.8333, 0.3514], ["C", 0.5, 0.3333, 0.3514], ["C", 0.6667, 0.6667, 0.3514], ["C", 0.8333, 0.0, 0.3514], ["C", 0.6667, 0.1667, 0.3514], ["C", 0.8333, 0.5, 0.3514], ["C", 0.0, 0.8333, 0.3514], ["C", 0.0, 0.3333, 0.3514], ["H", 0.1667, 0.6667, 0.3289], ["H", 0.3333, 0.0, 0.3289], ["H", 0.1667, 0.1667, 0.3289], ["H", 0.3333, 0.5, 0.3289], ["H", 0.5, 0.8333, 0.3289], ["H", 0.5, 0.3333, 0.3289], ["H", 0.6667, 0.6667, 0.3289], ["H", 0.8333, 0.0, 0.3289], ["H", 0.6667, 0.1667, 0.3289], ["H", 0.8333, 0.5, 0.3289], ["H", 0.0, 0.8333, 0.3289], ["H", 0.0, 0.3333, 0.3289], ["Si", 0.001, 0.5031, 0.002], ["Si", 0.1694, 0.8459, 0.9984], ["Si", 0.0018, 0.005, 0.0011], ["Si", 0.1682, 0.3402, 0.0003], ["Si", 0.3317, 0.6707, 0.0017], ["Si", 0.3357, 0.1728, 0.0008], ["Si", 0.4994, 0.5052, 0.0002], ["Si", 0.6659, 0.8297, 0.0002], ["Si", 0.5092, 0.0086, 0.9983], ["Si", 0.6686, 0.3366, 0.9998], ["Si", 0.8391, 0.6717, 0.9999], ["Si", 0.8314, 0.1645, 0.0009], ["C", 0.1661, 0.6747, 0.0131], ["C", 0.3395, 0.0052, 0.0122], ["C", 0.1681, 0.1731, 0.0137], ["C", 0.3337, 0.5044, 0.0142], ["C", 0.5017, 0.8374, 0.0123], ["C", 0.5017, 0.3387, 0.0126], ["C", 0.6696, 0.6671, 0.0134], ["C", 0.8321, 0.9984, 0.0132], ["C", 0.6689, 0.1702, 0.0138], ["C", 0.8353, 0.5039, 0.0133], ["C", 0.0028, 0.8384, 0.0135], ["C", 0.9989, 0.3337, 0.0135], ["Si", 0.1664, 0.6689, 0.0531], ["Si", 0.3347, 0.0005, 0.0525], ["Si", 0.167, 0.1682, 0.0532], ["Si", 0.3334, 0.5003, 0.0534], ["Si", 0.5004, 0.8345, 0.0527], ["Si", 0.5002, 0.3342, 0.0527], ["Si", 0.6673, 0.6666, 0.053], ["Si", 0.8329, 0.9993, 0.0531], ["Si", 0.6666, 0.167, 0.0531], ["Si", 0.8335, 0.5007, 0.0531], ["Si", 0.0006, 0.8339, 0.053], ["Si", 0.9996, 0.333, 0.0533], ["C", 0.1667, 0.5, 0.0661], ["C", 0.3333, 0.8333, 0.0661], ["C", 0.1667, 1.0, 0.0661], ["C", 0.3333, 0.3333, 0.0661], ["C", 0.5, 0.6667, 0.0661], ["C", 0.5, 0.1667, 0.0661], ["C", 0.6667, 0.5, 0.0661], ["C", 0.8333, 0.8333, 0.0661], ["C", 0.6667, 1.0, 0.0661], ["C", 0.8333, 0.3333, 0.0661], ["C", 0.0, 0.6667, 0.0661], ["C", 0.0, 0.1667, 0.0661], ["Si", 0.1667, 0.5, 0.1059], ["Si", 0.3333, 0.8333, 0.1059], ["Si", 0.1667, 1.0, 0.1059], ["Si", 0.3333, 0.3333, 0.1059], ["Si", 0.5, 0.6667, 0.1059], ["Si", 0.5, 0.1667, 0.1059], ["Si", 0.6667, 0.5, 0.1059], ["Si", 0.8333, 0.8333, 0.1059], ["Si", 0.6667, 1.0, 0.1059], ["Si", 0.8333, 0.3333, 0.1059], ["Si", 0.0, 0.6667, 0.1059], ["Si", 0.0, 0.1667, 0.1059], ["C", 0.1667, 0.6667, 0.1192], ["C", 0.3333, 0.0, 0.1192], ["C", 0.1667, 0.1667, 0.1192], ["C", 0.3333, 0.5, 0.1192], ["C", 0.5, 0.8333, 0.1192], ["C", 0.5, 0.3333, 0.1192], ["C", 0.6667, 0.6667, 0.1192], ["C", 0.8333, 0.0, 0.1192], ["C", 0.6667, 0.1667, 0.1192], ["C", 0.8333, 0.5, 0.1192], ["C", 0.0, 0.8333, 0.1192], ["C", 0.0, 0.3333, 0.1192], ["Si", 0.1667, 0.6667, 0.1589], ["Si", 0.3333, 0.0, 0.1589], ["Si", 0.1667, 0.1667, 0.1589], ["Si", 0.3333, 0.5, 0.1589], ["Si", 0.5, 0.8333, 0.1589], ["Si", 0.5, 0.3333, 0.1589], ["Si", 0.6667, 0.6667, 0.1589], ["Si", 0.8333, 0.0, 0.1589], ["Si", 0.6667, 0.1667, 0.1589], ["Si", 0.8333, 0.5, 0.1589], ["Si", 0.0, 0.8333, 0.1589], ["Si", 0.0, 0.3333, 0.1589], ["C", 1.0, 0.5, 0.172], ["C", 0.1667, 0.8333, 0.172], ["C", 0.0, 0.0, 0.172], ["C", 0.1667, 0.3333, 0.172], ["C", 0.3333, 0.6667, 0.172], ["C", 0.3333, 0.1667, 0.172], ["C", 0.5, 0.5, 0.172], ["C", 0.6667, 0.8333, 0.172], ["C", 0.5, 1.0, 0.172], ["C", 0.6667, 0.3333, 0.172], ["C", 0.8333, 0.6667, 0.172], ["C", 0.8333, 0.1667, 0.172], ["Si", 1.0, 0.5, 0.2119], ["Si", 0.1667, 0.8333, 0.2119], ["Si", 0.0, 0.0, 0.2119], ["Si", 0.1667, 0.3333, 0.2119], ["Si", 0.3333, 0.6667, 0.2119], ["Si", 0.3333, 0.1667, 0.2119], ["Si", 0.5, 0.5, 0.2119], ["Si", 0.6667, 0.8333, 0.2119], ["Si", 0.5, 1.0, 0.2119], ["Si", 0.6667, 0.3333, 0.2119], ["Si", 0.8333, 0.6667, 0.2119], ["Si", 0.8333, 0.1667, 0.2119], ["C", 0.1667, 0.6667, 0.2252], ["C", 0.3333, 0.0, 0.2252], ["C", 0.1667, 0.1667, 0.2252], ["C", 0.3333, 0.5, 0.2252], ["C", 0.5, 0.8333, 0.2252], ["C", 0.5, 0.3333, 0.2252], ["C", 0.6667, 0.6667, 0.2252], ["C", 0.8333, 0.0, 0.2252], ["C", 0.6667, 0.1667, 0.2252], ["C", 0.8333, 0.5, 0.2252], ["C", 0.0, 0.8333, 0.2252], ["C", 0.0, 0.3333, 0.2252], ["H", 0.1667, 0.6667, 0.2477], ["H", 0.3333, 0.0, 0.2477], ["H", 0.1667, 0.1667, 0.2477], ["H", 0.3333, 0.5, 0.2477], ["H", 0.5, 0.8333, 0.2477], ["H", 0.5, 0.3333, 0.2477], ["H", 0.6667, 0.6667, 0.2477], ["H", 0.8333, 0.0, 0.2477], ["H", 0.6667, 0.1667, 0.2477], ["H", 0.8333, 0.5, 0.2477], ["H", 0.0, 0.8333, 0.2477], ["H", 0.0, 0.3333, 0.2477], ["Zn", 0.2538, 0.8228, 0.6911], ["O", 0.4402, 0.8683, 0.7114], ["Zn", 0.0574, 0.1923, 0.756], ["O", 0.1731, 0.267, 0.7854], ["Zn", 0.9492, 0.1326, 0.6368], ["O", 0.26, 0.7888, 0.6542], ["O", 0.3902, 0.2112, 0.7774], ["O", 0.6849, 0.4491, 0.8209], ["O", 0.5147, 0.0369, 0.8363], ["O", 0.4645, 0.6825, 0.9228], ["O", 0.6783, 0.6417, 0.9254], ["O", 0.0344, 0.0182, 0.6094], ["Si", 0.6091, 0.545, 0.8106], ["O", 0.6519, 0.9533, 0.9208], ["O", 0.627, 0.4074, 0.661], ["Si", 0.8662, 0.2164, 0.8923], ["Zn", 0.4251, 0.847, 0.634], ["Si", 0.685, 0.0917, 0.8377], ["O", 0.3824, 0.4339, 0.6553], ["Si", 0.6865, 0.0773, 0.9438], ["O", 0.1641, 0.8643, 0.6096], ["O", 0.256, 0.9695, 0.7174], ["O", 0.947, 0.8203, 0.9141], ["O", 0.2405, 0.8349, 0.8321], ["O", 0.4376, 0.4413, 0.8051], ["Si", 0.5685, 0.6639, 0.9451], ["O", 0.6586, 0.3306, 0.6108], ["Si", 0.1704, 0.5148, 0.9532], ["O", 0.5133, 0.2076, 0.7287], ["O", 0.6731, 0.3347, 0.9664], ["O", 0.966, 0.1006, 0.7247], ["O", 0.6838, 0.6211, 0.7812], ["Si", 0.514, 0.1861, 0.7629], ["Si", 0.1316, 0.3822, 0.6788], ["O", 0.1694, 0.8824, 0.964], ["O", 0.1375, 0.9857, 0.6562], ["Si", 0.3641, 0.3975, 0.7164], ["O", 0.6938, 0.8886, 0.7134], ["O", 0.8196, 0.1419, 0.9666], ["O", 0.6862, 0.118, 0.6931], ["Si", 0.8503, 0.9259, 0.7247], ["O", 0.5202, 0.4926, 0.7017], ["O", 0.4624, 0.0169, 0.7698], ["O", 0.1861, 0.3443, 0.6098], ["Si", 0.5109, 0.827, 0.9035], ["O", 0.9715, 0.3802, 0.8809], ["O", 0.9972, 0.3941, 0.6917], ["Zn", 0.9096, 0.6788, 0.6992], ["O", 0.0888, 0.6664, 0.7108], ["O", 0.7732, 0.2451, 0.8205], ["O", 0.1943, 0.4917, 0.6519], ["Si", 0.0241, 0.5987, 0.7689], ["O", 0.1683, 0.3696, 0.9659], ["Si", 0.7664, 0.3756, 0.8035], ["O", 0.6536, 0.8066, 0.9659], ["O", 0.083, 0.0053, 0.8727], ["Zn", 0.0818, 0.0636, 0.6891], ["O", 0.3355, 0.6423, 0.6118], ["Zn", 0.0505, 0.7768, 0.8253], ["Zn", 0.8339, 0.3997, 0.9434], ["Si", 0.6764, 0.8148, 0.8497], ["O", 0.8668, 0.5499, 0.9183], ["O", 0.8103, 0.8367, 0.8688], ["O", 0.9819, 0.506, 0.6119], ["O", 0.741, 0.1259, 0.8701], ["Zn", 0.9296, 0.8033, 0.6453], ["O", 0.4921, 0.524, 0.966], ["O", 0.2358, 0.2954, 0.883], ["Si", 0.84, 0.6741, 0.9315], ["O", 0.3074, 0.6556, 0.9675], ["O", 0.8308, 0.6801, 0.6107], ["O", 0.3218, 0.152, 0.6117], ["O", 0.9356, 0.6406, 0.6598], ["Si", 0.851, 0.7472, 0.7755], ["O", 0.6454, 0.8258, 0.613], ["Si", 0.317, 0.4824, 0.6276], ["O", 0.0034, 0.4661, 0.7479], ["Zn", 0.0995, 0.6194, 0.6425], ["O", 0.7748, 0.221, 0.9212], ["O", 0.8161, 0.4678, 0.7104], ["O", 0.1558, 0.5299, 0.9207], ["Zn", 0.3726, 0.9345, 0.804], ["O", 0.837, 0.1659, 0.612], ["O", 0.3157, 0.1634, 0.9668], ["Si", 0.5455, 0.4977, 0.6675], ["O", 0.8419, 0.8692, 0.7566], ["Si", 0.3431, 0.3356, 0.7798], ["O", 0.2933, 0.2227, 0.7082], ["O", 0.8566, 0.6787, 0.9656], ["Si", 0.1733, 0.0089, 0.6237], ["O", 0.3849, 0.4214, 0.7497], ["O", 0.5526, 0.7968, 0.8722], ["O", 0.9302, 0.8142, 0.8047], ["Si", 0.6803, 0.8234, 0.6464], ["O", 0.9295, 0.6736, 0.7577], ["O", 0.5408, 0.0228, 0.9636], ["Zn", 0.6755, 0.2897, 0.6926], ["O", 0.4968, 0.0175, 0.612], ["O", 0.9683, 0.1476, 0.9007], ["Si", 0.1187, 0.1388, 0.8942], ["Si", 0.1688, 0.0315, 0.9527], ["O", 0.8485, 0.9306, 0.6524], ["O", 0.0174, 0.5017, 0.9669], ["Si", 0.9543, 0.8419, 0.8799], ["Zn", 0.5113, 0.196, 0.6369], ["O", 0.6216, 0.665, 0.8329], ["Zn", 0.7968, 0.5013, 0.6323], ["O", 0.0203, 0.0139, 0.9669], ["O", 0.5766, 0.8717, 0.6635], ["O", 0.1754, 0.0885, 0.9215], ["Zn", 0.182, 0.4248, 0.8934], ["O", 0.9298, 0.8652, 0.7041], ["O", 0.6455, 0.6661, 0.6581], ["O", 0.468, 0.5029, 0.6094], ["O", 0.9336, 0.5083, 0.7978], ["O", 0.2415, 0.4322, 0.7057], ["Si", 0.3763, 0.1257, 0.7058], ["Si", 0.5987, 0.9477, 0.6968], ["Zn", 0.3169, 0.8552, 0.7442], ["O", 0.0742, 0.2181, 0.6683], ["O", 0.1903, 0.7248, 0.7732], ["O", 0.9834, 0.7192, 0.8658], ["O", 0.7116, 0.9553, 0.8298], ["Zn", 0.3614, 0.9051, 0.8633], ["Si", 0.9791, 0.4943, 0.7149], ["O", 0.6733, 0.3011, 0.7749], ["Zn", 0.9668, 0.5541, 0.8842], ["O", 0.4443, 0.1355, 0.6755], ["O", 0.3873, 0.8683, 0.8998]]}, "structure_after_r2scan": {"lattice_angstrom": [[9.228, 5.328, 0.0], [-9.228, 5.328, 0.0], [0.0, 0.0, 47.531]], "sites_fractional": [["Si", 0.9963, 0.4977, 0.5776], ["Si", 0.1665, 0.8349, 0.5748], ["Si", 0.0032, 0.9999, 0.5745], ["Si", 0.1679, 0.3332, 0.5751], ["Si", 0.3328, 0.6597, 0.5767], ["Si", 0.3344, 0.1662, 0.5753], ["Si", 0.4959, 0.4992, 0.5757], ["Si", 0.6643, 0.8291, 0.5782], ["Si", 0.5015, 0.0028, 0.5775], ["Si", 0.6665, 0.3307, 0.576], ["Si", 0.8325, 0.6666, 0.5767], ["Si", 0.8343, 0.1656, 0.5785], ["C", 0.1672, 0.6659, 0.5647], ["C", 0.3352, 0.0006, 0.5627], ["C", 0.1684, 0.167, 0.5624], ["C", 0.3316, 0.4985, 0.5615], ["C", 0.499, 0.8322, 0.5651], ["C", 0.4994, 0.3327, 0.5635], ["C", 0.6651, 0.6657, 0.5637], ["C", 0.8325, 0.9966, 0.5647], ["C", 0.6681, 0.165, 0.5635], ["C", 0.8321, 0.4994, 0.5633], ["C", 0.999, 0.832, 0.5623], ["C", 0.9997, 0.3324, 0.5639], ["Si", 0.1667, 0.6662, 0.5241], ["Si", 0.3341, 0.0004, 0.5233], ["Si", 0.1673, 0.167, 0.523], ["Si", 0.3328, 0.5, 0.5229], ["Si", 0.4998, 0.8331, 0.5243], ["Si", 0.4997, 0.3331, 0.5236], ["Si", 0.6664, 0.6667, 0.5239], ["Si", 0.8326, 0.9989, 0.5242], ["Si", 0.6672, 0.1663, 0.524], ["Si", 0.833, 0.4997, 0.5238], ["Si", 0.9992, 0.8327, 0.5231], ["Si", 0.9994, 0.3332, 0.5241], ["C", 0.1667, 0.5, 0.5104], ["C", 0.3333, 0.8333, 0.5104], ["C", 0.1667, 1.0, 0.5104], ["C", 0.3333, 0.3333, 0.5104], ["C", 0.5, 0.6667, 0.5104], ["C", 0.5, 0.1667, 0.5104], ["C", 0.6667, 0.5, 0.5104], ["C", 0.8333, 0.8333, 0.5104], ["C", 0.6667, 1.0, 0.5104], ["C", 0.8333, 0.3333, 0.5104], ["C", 0.0, 0.6667, 0.5104], ["C", 0.0, 0.1667, 0.5104], ["Si", 0.1667, 0.5, 0.4706], ["Si", 0.3333, 0.8333, 0.4706], ["Si", 0.1667, 1.0, 0.4706], ["Si", 0.3333, 0.3333, 0.4706], ["Si", 0.5, 0.6667, 0.4706], ["Si", 0.5, 0.1667, 0.4706], ["Si", 0.6667, 0.5, 0.4706], ["Si", 0.8333, 0.8333, 0.4706], ["Si", 0.6667, 1.0, 0.4706], ["Si", 0.8333, 0.3333, 0.4706], ["Si", 0.0, 0.6667, 0.4706], ["Si", 0.0, 0.1667, 0.4706], ["C", 0.1667, 0.6667, 0.4573], ["C", 0.3333, 0.0, 0.4573], ["C", 0.1667, 0.1667, 0.4573], ["C", 0.3333, 0.5, 0.4573], ["C", 0.5, 0.8333, 0.4573], ["C", 0.5, 0.3333, 0.4573], ["C", 0.6667, 0.6667, 0.4573], ["C", 0.8333, 0.0, 0.4573], ["C", 0.6667, 0.1667, 0.4573], ["C", 0.8333, 0.5, 0.4573], ["C", 0.0, 0.8333, 0.4573], ["C", 0.0, 0.3333, 0.4573], ["Si", 0.1667, 0.6667, 0.4176], ["Si", 0.3333, 0.0, 0.4176], ["Si", 0.1667, 0.1667, 0.4176], ["Si", 0.3333, 0.5, 0.4176], ["Si", 0.5, 0.8333, 0.4176], ["Si", 0.5, 0.3333, 0.4176], ["Si", 0.6667, 0.6667, 0.4176], ["Si", 0.8333, 0.0, 0.4176], ["Si", 0.6667, 0.1667, 0.4176], ["Si", 0.8333, 0.5, 0.4176], ["Si", 0.0, 0.8333, 0.4176], ["Si", 0.0, 0.3333, 0.4176], ["C", 1.0, 0.5, 0.4045], ["C", 0.1667, 0.8333, 0.4045], ["C", 0.0, 0.0, 0.4045], ["C", 0.1667, 0.3333, 0.4045], ["C", 0.3333, 0.6667, 0.4045], ["C", 0.3333, 0.1667, 0.4045], ["C", 0.5, 0.5, 0.4045], ["C", 0.6667, 0.8333, 0.4045], ["C", 0.5, 1.0, 0.4045], ["C", 0.6667, 0.3333, 0.4045], ["C", 0.8333, 0.6667, 0.4045], ["C", 0.8333, 0.1667, 0.4045], ["Si", 1.0, 0.5, 0.3647], ["Si", 0.1667, 0.8333, 0.3647], ["Si", 0.0, 0.0, 0.3647], ["Si", 0.1667, 0.3333, 0.3647], ["Si", 0.3333, 0.6667, 0.3647], ["Si", 0.3333, 0.1667, 0.3647], ["Si", 0.5, 0.5, 0.3647], ["Si", 0.6667, 0.8333, 0.3647], ["Si", 0.5, 1.0, 0.3647], ["Si", 0.6667, 0.3333, 0.3647], ["Si", 0.8333, 0.6667, 0.3647], ["Si", 0.8333, 0.1667, 0.3647], ["C", 0.1667, 0.6667, 0.3514], ["C", 0.3333, 0.0, 0.3514], ["C", 0.1667, 0.1667, 0.3514], ["C", 0.3333, 0.5, 0.3514], ["C", 0.5, 0.8333, 0.3514], ["C", 0.5, 0.3333, 0.3514], ["C", 0.6667, 0.6667, 0.3514], ["C", 0.8333, 0.0, 0.3514], ["C", 0.6667, 0.1667, 0.3514], ["C", 0.8333, 0.5, 0.3514], ["C", 0.0, 0.8333, 0.3514], ["C", 0.0, 0.3333, 0.3514], ["H", 0.1667, 0.6667, 0.3289], ["H", 0.3333, 0.0, 0.3289], ["H", 0.1667, 0.1667, 0.3289], ["H", 0.3333, 0.5, 0.3289], ["H", 0.5, 0.8333, 0.3289], ["H", 0.5, 0.3333, 0.3289], ["H", 0.6667, 0.6667, 0.3289], ["H", 0.8333, 0.0, 0.3289], ["H", 0.6667, 0.1667, 0.3289], ["H", 0.8333, 0.5, 0.3289], ["H", 0.0, 0.8333, 0.3289], ["H", 0.0, 0.3333, 0.3289], ["Si", 0.999, 0.4996, 0.0016], ["Si", 0.1679, 0.8419, 0.9987], ["Si", 0.0007, 0.0018, 0.001], ["Si", 0.1669, 0.3373, 0.9999], ["Si", 0.3299, 0.6674, 0.0011], ["Si", 0.3341, 0.1694, 0.0007], ["Si", 0.4986, 0.5009, 0.0007], ["Si", 0.6643, 0.8254, 0.0002], ["Si", 0.5071, 0.0046, 0.9984], ["Si", 0.666, 0.3331, 0.9998], ["Si", 0.8379, 0.6682, 0.0004], ["Si", 0.8294, 0.1603, 0.0007], ["C", 0.1647, 0.6712, 0.0129], ["C", 0.3383, 0.0023, 0.0123], ["C", 0.1669, 0.1707, 0.0135], ["C", 0.3327, 0.5017, 0.0139], ["C", 0.5, 0.8339, 0.0121], ["C", 0.4997, 0.3348, 0.0129], ["C", 0.6686, 0.664, 0.0136], ["C", 0.8309, 0.9952, 0.013], ["C", 0.6677, 0.1672, 0.0136], ["C", 0.8338, 0.5003, 0.0132], ["C", 0.0014, 0.8356, 0.0136], ["C", 0.9973, 0.3304, 0.0131], ["Si", 0.166, 0.6683, 0.0529], ["Si", 0.3347, 0.0, 0.0525], ["Si", 0.1668, 0.168, 0.053], ["Si", 0.3331, 0.4998, 0.0532], ["Si", 0.4999, 0.8337, 0.0526], ["Si", 0.4998, 0.3335, 0.0528], ["Si", 0.6673, 0.6661, 0.0531], ["Si", 0.8327, 0.9986, 0.053], ["Si", 0.6665, 0.1665, 0.053], ["Si", 0.8334, 0.4999, 0.053], ["Si", 0.0004, 0.8335, 0.053], ["Si", 0.9991, 0.3322, 0.053], ["C", 0.1667, 0.5, 0.0661], ["C", 0.3333, 0.8333, 0.0661], ["C", 0.1667, 1.0, 0.0661], ["C", 0.3333, 0.3333, 0.0661], ["C", 0.5, 0.6667, 0.0661], ["C", 0.5, 0.1667, 0.0661], ["C", 0.6667, 0.5, 0.0661], ["C", 0.8333, 0.8333, 0.0661], ["C", 0.6667, 1.0, 0.0661], ["C", 0.8333, 0.3333, 0.0661], ["C", 0.0, 0.6667, 0.0661], ["C", 0.0, 0.1667, 0.0661], ["Si", 0.1667, 0.5, 0.1059], ["Si", 0.3333, 0.8333, 0.1059], ["Si", 0.1667, 1.0, 0.1059], ["Si", 0.3333, 0.3333, 0.1059], ["Si", 0.5, 0.6667, 0.1059], ["Si", 0.5, 0.1667, 0.1059], ["Si", 0.6667, 0.5, 0.1059], ["Si", 0.8333, 0.8333, 0.1059], ["Si", 0.6667, 1.0, 0.1059], ["Si", 0.8333, 0.3333, 0.1059], ["Si", 0.0, 0.6667, 0.1059], ["Si", 0.0, 0.1667, 0.1059], ["C", 0.1667, 0.6667, 0.1192], ["C", 0.3333, 0.0, 0.1192], ["C", 0.1667, 0.1667, 0.1192], ["C", 0.3333, 0.5, 0.1192], ["C", 0.5, 0.8333, 0.1192], ["C", 0.5, 0.3333, 0.1192], ["C", 0.6667, 0.6667, 0.1192], ["C", 0.8333, 0.0, 0.1192], ["C", 0.6667, 0.1667, 0.1192], ["C", 0.8333, 0.5, 0.1192], ["C", 0.0, 0.8333, 0.1192], ["C", 0.0, 0.3333, 0.1192], ["Si", 0.1667, 0.6667, 0.1589], ["Si", 0.3333, 0.0, 0.1589], ["Si", 0.1667, 0.1667, 0.1589], ["Si", 0.3333, 0.5, 0.1589], ["Si", 0.5, 0.8333, 0.1589], ["Si", 0.5, 0.3333, 0.1589], ["Si", 0.6667, 0.6667, 0.1589], ["Si", 0.8333, 0.0, 0.1589], ["Si", 0.6667, 0.1667, 0.1589], ["Si", 0.8333, 0.5, 0.1589], ["Si", 0.0, 0.8333, 0.1589], ["Si", 0.0, 0.3333, 0.1589], ["C", 1.0, 0.5, 0.172], ["C", 0.1667, 0.8333, 0.172], ["C", 0.0, 0.0, 0.172], ["C", 0.1667, 0.3333, 0.172], ["C", 0.3333, 0.6667, 0.172], ["C", 0.3333, 0.1667, 0.172], ["C", 0.5, 0.5, 0.172], ["C", 0.6667, 0.8333, 0.172], ["C", 0.5, 1.0, 0.172], ["C", 0.6667, 0.3333, 0.172], ["C", 0.8333, 0.6667, 0.172], ["C", 0.8333, 0.1667, 0.172], ["Si", 1.0, 0.5, 0.2119], ["Si", 0.1667, 0.8333, 0.2119], ["Si", 0.0, 0.0, 0.2119], ["Si", 0.1667, 0.3333, 0.2119], ["Si", 0.3333, 0.6667, 0.2119], ["Si", 0.3333, 0.1667, 0.2119], ["Si", 0.5, 0.5, 0.2119], ["Si", 0.6667, 0.8333, 0.2119], ["Si", 0.5, 1.0, 0.2119], ["Si", 0.6667, 0.3333, 0.2119], ["Si", 0.8333, 0.6667, 0.2119], ["Si", 0.8333, 0.1667, 0.2119], ["C", 0.1667, 0.6667, 0.2252], ["C", 0.3333, 0.0, 0.2252], ["C", 0.1667, 0.1667, 0.2252], ["C", 0.3333, 0.5, 0.2252], ["C", 0.5, 0.8333, 0.2252], ["C", 0.5, 0.3333, 0.2252], ["C", 0.6667, 0.6667, 0.2252], ["C", 0.8333, 0.0, 0.2252], ["C", 0.6667, 0.1667, 0.2252], ["C", 0.8333, 0.5, 0.2252], ["C", 0.0, 0.8333, 0.2252], ["C", 0.0, 0.3333, 0.2252], ["H", 0.1667, 0.6667, 0.2477], ["H", 0.3333, 0.0, 0.2477], ["H", 0.1667, 0.1667, 0.2477], ["H", 0.3333, 0.5, 0.2477], ["H", 0.5, 0.8333, 0.2477], ["H", 0.5, 0.3333, 0.2477], ["H", 0.6667, 0.6667, 0.2477], ["H", 0.8333, 0.0, 0.2477], ["H", 0.6667, 0.1667, 0.2477], ["H", 0.8333, 0.5, 0.2477], ["H", 0.0, 0.8333, 0.2477], ["H", 0.0, 0.3333, 0.2477], ["Zn", 0.2555, 0.7874, 0.6906], ["O", 0.4362, 0.8235, 0.7118], ["Zn", 0.0554, 0.1603, 0.7558], ["O", 0.1714, 0.2357, 0.785], ["Zn", 0.9472, 0.1167, 0.6357], ["O", 0.2649, 0.7817, 0.653], ["O", 0.383, 0.1725, 0.7779], ["O", 0.6837, 0.4165, 0.821], ["O", 0.5117, 0.9912, 0.8343], ["O", 0.461, 0.663, 0.9234], ["O", 0.6815, 0.6353, 0.9256], ["O", 0.0364, 0.0135, 0.6094], ["Si", 0.6086, 0.5131, 0.8108], ["O", 0.6449, 0.9365, 0.921], ["O", 0.6278, 0.39, 0.66], ["Si", 0.8594, 0.1958, 0.8923], ["Zn", 0.4345, 0.8415, 0.634], ["Si", 0.6832, 0.0566, 0.8377], ["O", 0.3828, 0.4168, 0.6545], ["Si", 0.6802, 0.0619, 0.9438], ["O", 0.165, 0.8598, 0.6091], ["O", 0.2607, 0.9384, 0.7164], ["O", 0.9531, 0.8068, 0.915], ["O", 0.2373, 0.776, 0.8308], ["O", 0.438, 0.4084, 0.8046], ["Si", 0.5701, 0.653, 0.9457], ["O", 0.6602, 0.3245, 0.61], ["Si", 0.1661, 0.5106, 0.9527], ["O", 0.5099, 0.1764, 0.7296], ["O", 0.664, 0.3296, 0.9664], ["O", 0.9649, 0.0681, 0.7244], ["O", 0.6867, 0.5914, 0.7817], ["Si", 0.5074, 0.1477, 0.7636], ["Si", 0.1361, 0.362, 0.6782], ["O", 0.1687, 0.8766, 0.9641], ["O", 0.1412, 0.9744, 0.6558], ["Si", 0.3646, 0.3672, 0.7159], ["O", 0.6931, 0.8503, 0.7144], ["O", 0.8144, 0.133, 0.9663], ["O", 0.6848, 0.0835, 0.6979], ["Si", 0.8522, 0.8919, 0.7251], ["O", 0.5191, 0.4668, 0.7011], ["O", 0.4568, 0.9781, 0.7694], ["O", 0.1871, 0.3388, 0.6095], ["Si", 0.5093, 0.805, 0.9035], ["O", 0.9671, 0.3596, 0.8814], ["O", 0.9968, 0.364, 0.6913], ["Zn", 0.9106, 0.6494, 0.6984], ["O", 0.0905, 0.6345, 0.7106], ["O", 0.7699, 0.2088, 0.8202], ["O", 0.2003, 0.4814, 0.6528], ["Si", 0.0226, 0.562, 0.7691], ["O", 0.1662, 0.3664, 0.9652], ["Si", 0.7624, 0.3398, 0.8038], ["O", 0.6513, 0.7982, 0.9659], ["O", 0.0797, 0.9882, 0.8725], ["Zn", 0.0774, 0.0431, 0.6883], ["O", 0.3346, 0.634, 0.6118], ["Zn", 0.0499, 0.7361, 0.8269], ["Zn", 0.8208, 0.3795, 0.9435], ["Si", 0.6797, 0.7822, 0.8504], ["O", 0.8643, 0.5359, 0.9194], ["O", 0.8131, 0.7934, 0.868], ["O", 0.984, 0.4982, 0.6114], ["O", 0.7347, 0.1009, 0.8702], ["Zn", 0.9369, 0.7895, 0.645], ["O", 0.4937, 0.5141, 0.9664], ["O", 0.2271, 0.2773, 0.8824], ["Si", 0.8408, 0.6628, 0.9323], ["O", 0.3026, 0.6514, 0.9669], ["O", 0.8334, 0.6726, 0.6107], ["O", 0.3231, 0.1474, 0.6116], ["O", 0.941, 0.6249, 0.6592], ["Si", 0.855, 0.715, 0.7763], ["O", 0.6471, 0.8183, 0.6133], ["Si", 0.3194, 0.4733, 0.6274], ["O", 0.0005, 0.4316, 0.7475], ["Zn", 0.1072, 0.6094, 0.6412], ["O", 0.766, 0.2029, 0.9206], ["O", 0.8161, 0.4378, 0.7097], ["O", 0.1514, 0.5232, 0.9195], ["Zn", 0.3648, 0.8775, 0.8022], ["O", 0.8372, 0.1597, 0.6121], ["O", 0.3137, 0.1584, 0.9667], ["Si", 0.5455, 0.4783, 0.6668], ["O", 0.8508, 0.8393, 0.7572], ["Si", 0.3413, 0.3005, 0.7796], ["O", 0.2938, 0.1928, 0.7072], ["O", 0.8566, 0.6731, 0.9661], ["Si", 0.1755, 0.0039, 0.6234], ["O", 0.3854, 0.385, 0.7494], ["O", 0.5609, 0.772, 0.8733], ["O", 0.9342, 0.7774, 0.8056], ["Si", 0.6829, 0.8063, 0.6464], ["O", 0.9312, 0.6401, 0.7582], ["O", 0.5365, 0.015, 0.9634], ["Zn", 0.6736, 0.2546, 0.6942], ["O", 0.4985, 0.0115, 0.612], ["O", 0.9597, 0.1244, 0.9009], ["Si", 0.1125, 0.1206, 0.894], ["Si", 0.1677, 0.0246, 0.9528], ["O", 0.8509, 0.9144, 0.6526], ["O", 0.0132, 0.4958, 0.9662], ["Si", 0.9637, 0.8216, 0.8807], ["Zn", 0.5159, 0.1875, 0.6364], ["O", 0.6162, 0.6326, 0.8329], ["Zn", 0.8002, 0.49, 0.6317], ["O", 0.0199, 0.0096, 0.9667], ["O", 0.5794, 0.8523, 0.6643], ["O", 0.1742, 0.0757, 0.9212], ["Zn", 0.1733, 0.4043, 0.8938], ["O", 0.9325, 0.8355, 0.7039], ["O", 0.6457, 0.6479, 0.6578], ["O", 0.4698, 0.4985, 0.6092], ["O", 0.9301, 0.4697, 0.7975], ["O", 0.2415, 0.4027, 0.7058], ["Si", 0.3783, 0.0969, 0.7057], ["Si", 0.5981, 0.9123, 0.6986], ["Zn", 0.3126, 0.8176, 0.7433], ["O", 0.0792, 0.2005, 0.6666], ["O", 0.1904, 0.6869, 0.7728], ["O", 0.0097, 0.7068, 0.8687], ["O", 0.7207, 0.9261, 0.8311], ["Zn", 0.3582, 0.8658, 0.8611], ["Si", 0.9782, 0.4628, 0.7146], ["O", 0.6668, 0.2637, 0.7756], ["Zn", 0.9997, 0.5505, 0.891], ["O", 0.459, 0.1187, 0.6761], ["O", 0.3809, 0.8372, 0.8981]]}, "definitions": "The barrier for holes is the channel's valence edge less the insulator's, and that for electrons is the insulator's conduction edge less the channel's. By our own rule, the glass's valence edge passes over one filled level for every 20 anions, which in oxides usually puts it 0.2 to 0.7 eV under the highest, and with nitrogen can put it further. Its conduction edge passes over up to as many empty levels that are spread over fewer than ten atoms.", "run_times": ["r²SCAN and HSE06 on the channel's crystal (8 atoms): 8 s on 16 vCPUs (Intel Xeon).", "melt, quench and vibrations of the glass with PET-MAD, 6 runs (122 atoms): 2,697 to 2,878 s each on 4 vCPUs (AMD EPYC).", "r²SCAN relaxation of the glass in the DFT code, 6 runs (122 atoms): 126 to 571 s each on 16 vCPUs (AMD EPYC).", "levels of the glass in the DFT code, once with HSE06 and twice with dielectric-dependent PBE0, 6 runs (122 atoms): 327 to 567 s each on 16 vCPUs (AMD EPYC, Intel Xeon).", "melt and quench of the insulator on the channel with PET-MAD, 10 runs (297 atoms): 1,307 to 3,585 s each on 16 vCPUs (AMD EPYC).", "r²SCAN relaxation of the stack in the DFT code, 10 runs (393 atoms): 208 to 593 s each on 16 vCPUs (Intel Xeon)."]}